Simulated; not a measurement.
{"formula": "La8SiSb5", "space_group": "I-4", "property": "electric field gradients and quadrupole couplings", "method": {"name": "r²SCAN+rVV10", "program": "dft", "known_error": "In our tests on 74 crystals, 83 quadrupole couplings of various elements lay typically 10% from the measured ones, and within 25% four times in five, though small ones can be far off."}, "notes": ["The gradients are for atoms at rest. Vzz is the tensor's principal value of largest size. A coupling is the size of eQVzz/h, for the isotope's tabulated quadrupole moment Q (Stone, IAEA, INDC(NDS)-0833, 2021). A site's number counts its element's sites in the structure's order.", "Spin–orbit coupling is left out, which can move the gradients at and beside Sb. In our tests it moved some heavy elements' by next to nothing, and Bi's in Bi₂Se₃ by over half."], "caution": "Some of these results are doubtful; see the notes after them.", "values": {"sites": {"La1": {"Vzz_1e21_V_per_m2": -6.53, "asymmetry": 0.35, "isotope": "139La", "quadrupole_coupling_size_MHz": 32.5, "highest_NQR_line_MHz": 6.88}, "La2": {"Vzz_1e21_V_per_m2": -5.83, "asymmetry": 0.95, "isotope": "139La", "quadrupole_coupling_size_MHz": 29.0, "highest_NQR_line_MHz": 5.62}, "Si": {"Vzz_1e21_V_per_m2": 1.84, "asymmetry": 0.0}, "Sb1": {"Vzz_1e21_V_per_m2": 6.99, "asymmetry": 0.0, "Vzz_axis": "along c", "isotope": "121Sb", "quadrupole_coupling_size_MHz": 91.7, "highest_NQR_line_MHz": 27.5}, "Sb2": {"Vzz_1e21_V_per_m2": 6.38, "asymmetry": 0.49, "Vzz_axis": "at 82° to its shortest bond (to La)", "isotope": "121Sb", "quadrupole_coupling_size_MHz": 83.8, "highest_NQR_line_MHz": 24.1}}}, "structure": {"cell": {"a": 9.59, "c": 9.663}, "sites": [["La", "8g", 0.0699, 0.1768, 0.299], ["La", "8g", 0.0707, 0.3068, 0.9486], ["Si", "2a", 0, 0, 0], ["Sb", "2c", 0, 0.5, 0.25], ["Sb", "8g", 0.1204, 0.2519, 0.6229]], "relaxed_in": "r²SCAN+rVV10", "starting_structure": "a calculated one from the Alexandria database"}, "ground_state": {"method": "r²SCAN+rVV10", "program": "dft", "energy_above_hull_meV_per_atom": 12, "magnetic_order": "none"}, "notes_on_the_results": {"notes": ["By Löwdin's projections, Sb1's p orbital along the axis of Vzz holds 1.27 electrons, and the two across it 1.26 each on average; Sb2's p orbital along the axis of Vzz holds 1.26 electrons, and the two across it 1.27 each on average. These counts move charge from anions to cations, so they compare only between sites with like neighbours, and to about 0.03 electron. In our tests an imbalance of under 0.2 electron followed the gradient poorly.", "At La1, La2 and Si, a coarser mesh of k-points may change the gradient by up to a quarter, or by 0.04 × 10²¹ V/m² where it is small.", "Where the asymmetry is near 1, Vzz's sign and axis say little."]}, "run_times": {"this_property": ["r²SCAN+rVV10 single point with electric field gradients, 2 runs (14 atoms): 23 s (192 k-points) and 35 s (500 k-points) on 16 vCPUs (AMD EPYC).", "r²SCAN+rVV10 single point (14 atoms, 192 k-points): 33 s on 16 vCPUs (AMD EPYC).", "Together these used 24 vCPU-minutes."]}}